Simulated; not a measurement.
{"formula": "BaAg2GeSeS3", "space_group": "Cm", "property": "relaxed structure and formation energy", "method": {"name": "r²SCAN+rVV10", "program": "dft"}, "notes": ["A learned potential took the relaxation's first steps, and DFT finished it. No distortion of lower symmetry was looked for, except any that an order of spins or orbitals brings, so the crystal may be unstable against one.", "The hull is built from a list of measured and predicted phases of these elements, in the same method. Most of those were relaxed by a learned potential and then loosely by DFT, which in a few left the potential's cell as it was.", "In our tests the cohesive energies of 22 transition metals missed by 0.4 eV per atom on average, and a compound carries its elements' errors in proportion.", "A label such as S1 counts that element's sites, in the structure's order.", "The formation energy is relative to fcc Ag, bcc Ba, diamond Ge, trigonal Se and orthorhombic S₈.", "Our list of phases has no other structure of this formula, so none was compared.", "r²SCAN+rVV10 puts Cu's and Ag's filled d levels too high, so such a compound's gap is typically 0.6 to 1.1 eV too narrow, and can close."], "structure": {"cell": {"a": 8.077, "b": 9.672, "c": 6.331, "beta": 129.19}, "sites": [["Ag", "4b", 0, 0.2428, 0], ["Ba", "2a", 0.5018, 0, 0.487], ["Ge", "2a", 0.0178, 0, 0.51], ["Se", "2a", 0.6597, 0, 0.1103], ["S", "2a", 0.0416, 0, 0.8787], ["S", "4b", 0.1689, 0.1897, 0.5043]], "relaxed_in": "r²SCAN+rVV10", "before_relaxation": {"source": "a calculated one from the Open Quantum Materials Database", "space_group": "Cm", "cell": {"a": 8.335, "b": 9.764, "c": 6.431, "beta": 129.83}, "sites": [["Ag", "4b", 0, 0.2428, 0], ["Ba", "2a", 0.4986, 0, 0.4929], ["Ge", "2a", 0.0167, 0, 0.5155], ["Se", "2a", 0.6574, 0, 0.1202], ["S", "2a", 0.042, 0, 0.8847], ["S", "4b", 0.1651, 0.1889, 0.5073]]}}, "values": {"formation_energy_eV_per_atom": -0.905, "energy_above_hull_meV_per_atom": 5, "cohesive_energy_eV_per_atom": 3.97, "band_gap_eV": 0.82, "gap_is_direct": false, "least_direct_gap_eV": 1.23, "density_g_per_cm3": 5.2, "volume_Å3_per_atom": 23.96, "magnetic_order": "none", "dimensions_of_bonding": 3, "is_polar": true, "nearest_neighbours_Å": {"Ge–S": 2.22, "Ge–Se": 2.35, "Ag–S": 2.56, "Ba–S": 3.25}, "neighbours": {"Ag": "3 S (1 at 2.56 and 2 at 2.61 Å) and 1 Se at 2.68 Å [AgS₃Se, with angles of 92 to 150°]", "Ba": "6 S at 3.25 to 3.39 Å and 2 Se at 3.29 and 3.34 Å [BaS₆Se₂ triangular dodecahedron]", "Ge": "3 S at 2.22 Å and 1 Se at 2.35 Å [GeS₃Se tetrahedron]", "Se": "1 Ge at 2.35 Å, 2 Ag at 2.68 Å and 2 Ba at 3.29 and 3.34 Å", "S1": "1 Ge at 2.22 Å, 2 Ag at 2.56 Å and 2 Ba at 3.25 and 3.39 Å", "S2": "1 Ge at 2.22 Å, 2 Ag at 2.61 Å and 2 Ba at 3.26 and 3.31 Å"}, "shortest_distances_of_other_pairs_Å": {"Ag–Ge": 3.92, "Ag–Ba": 3.95}, "lowest_mixture_of_other_formulas": [{"formula": "BaAg2GeS4", "space_group": "I-42m", "share_of_atoms": 0.75, "formation_energy_eV_per_atom": -0.934, "structure_is_from": "the Materials Project"}, {"formula": "BaAg2GeSe4", "space_group": "I222", "share_of_atoms": 0.25, "formation_energy_eV_per_atom": -0.84, "structure_is_from": "the Materials Project"}], "energy_above_that_mixture_meV_per_atom": 5}, "notes_on_the_results": {"notes": ["Through its 1 Se and 3 S, Ag shares edges with 4 Ba, and corners with 4 Ag (Ag–S/Se–Ag 133 to 140°) and 4 Ge. Through its 2 Se and 6 S, Ba shares edges with 8 Ag and 2 Ge, and corners with 8 Ba and 4 Ge. Through its 1 Se and 3 S, Ge shares edges with 2 Ba, and corners with 8 Ag and 4 Ba.", "No moments survive from a start with parallel spins.", "The band gap is indirect, from the zone-boundary point k = (1, 0, −0.5) to Γ. The least direct gap lies at the zone-boundary point k = (1, 0, −0.5). Here k is in the reciprocal axes of the conventional cell."], "on_the_method": {"known_error": "On compounds with a large volume per atom in our tests, it missed measured formation enthalpies by 0.06 eV per atom and volumes by 1.7% on average. Its competing phases and elements may have used any of our builds. Put on one zero, their energies agreed within 0.13 meV per atom in nine of ten, but about one magnetic run in fifty ended in another state."}}, "run_times": {"relaxation_and_ground_state": ["The learned potential PET-MAD, first guess at the structure, which DFT may not use (8 atoms): 14 s on 4 vCPUs (Intel Xeon).", "r²SCAN+rVV10 single point, 2 runs (8 atoms): 18 s (60 k-points, spin-polarised) and 18 s (192 k-points) on 4 vCPUs (AMD EPYC).", "r²SCAN+rVV10 relaxation (8 atoms, 60 k-points, 5 steps): 9 s on 16 vCPUs (AMD EPYC).", "r²SCAN+rVV10 single point with band energies (8 atoms, 5×5×5 k-mesh, bands at 203 k-points): 18 s on 16 vCPUs (AMD EPYC).", "r²SCAN+rVV10 single point with band energies (8 atoms, 5×5×5 k-mesh, bands at 32 k-points): 21 s on 4 vCPUs (AMD EPYC).", "Together these used 12 vCPU-minutes."]}}